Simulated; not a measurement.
{"formula": "SrCaSn2As2", "space_group": "P4mm", "property": "plasma frequency and Fermi velocity", "method": {"name": "r²SCAN+rVV10", "program": "The DFT code and BoltzTraP2 26.3.1", "known_error": "In our tests on 28 metals, its plasma frequencies missed the measured ones by 13% in the median and were mostly too high, most of all in the magnets Fe and FeSn, at 1.7 and 2.6 times the measured."}, "notes": ["BoltzTraP2 interpolated the bands from 288 irreducible k-points. The sums over the Fermi surface are at 300 K, without spin–orbit coupling. The plasma frequency is Drude's, unscreened. All electrons are taken to have one mean free path λ, which isn't calculated. Correlations that make electrons heavier are left out."], "values": {"plasma_frequency_eV": 4.17, "rms_fermi_velocity_1e5_m_per_s": 8.35, "resistivity_times_mean_free_path_1e-16_ohm_m2": 26.4, "lowest_plasma_frequency_eV": 1.97, "highest_plasma_frequency_eV": 4.92, "resistivity_times_mean_free_path_along_best_axis_1e-16_ohm_m2": 20.1, "resistivity_times_mean_free_path_along_worst_axis_1e-16_ohm_m2": 70.5}, "structure": {"cell": {"a": 4.335, "c": 9.024}, "sites": [["Sr", "1a", 0, 0, 0], ["Ca", "1b", 0.5, 0.5, 0.3335], ["Sn", "1a", 0, 0, 0.6234], ["Sn", "1b", 0.5, 0.5, 0.7171], ["As", "1a", 0, 0, 0.3416], ["As", "1b", 0.5, 0.5, 0.0015]], "relaxed_in": "r²SCAN+rVV10", "starting_structure": "a calculated one from the Open Quantum Materials Database"}, "ground_state": {"method": "r²SCAN+rVV10", "program": "dft", "energy_above_hull_meV_per_atom": 13, "magnetic_order": "none"}, "notes_on_the_results": {"notes": ["The plasma frequency is 4.92 eV in the ab plane and 1.97 along c, with a root mean square of 4.17. On their own k-mesh, these sums have 0.27 states per eV and atom at the Fermi level.", "The resistivity times λ is 20.1 × 10⁻¹⁶ Ω m² in the ab plane and 70.5 along c, with a harmonic mean of 26.4."]}, "run_times": {"this_property": ["r²SCAN+rVV10 single point with band energies (6 atoms, 294 k-points, bands at 56 k-points): 21 s on 4 vCPUs (AMD EPYC).", "r²SCAN+rVV10 single point with band energies, 4 runs (6 atoms, 294 k-points): from 11 s to 17 s (both of those: bands at 320 k-points) on 16 vCPUs (AMD EPYC), summing to 51 s.", "BoltzTraP2, band interpolation and Boltzmann transport, 3 runs (6 atoms, 4 bands): from 4 s (126 irreducible k-points) to 6 s (288 irreducible k-points) on 4 vCPUs (AMD EPYC), summing to 15 s.", "Together these used 16 vCPU-minutes."]}}